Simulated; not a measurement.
{"formula": "LiPu2Cl8", "space_group": "C2/m", "property": "orbital make-up of the electronic states", "method": {"name": "r²SCAN+rVV10, with Löwdin's projections of the states", "program": "our DFT code", "known_error": "In our tests on 61 crystals, our DFT code and VASP agreed within 0.05 eV on a centre and 1 point on a share nine times in ten, but another choice of orbitals often changes a share by 10 to 60% of itself, and typically moves a centre by 0.1 eV, or by 0.3 for an early metal's d and 0.7 for a metal's p."}, "notes": ["Our DFT code projects the states on free atoms' orbitals, made orthogonal by Löwdin's method, and our own script averages over energy, so counts and shares are approximate.", "A shell's centre is the mean energy of the middle 80% of its filled states, over all its element's atoms, and its marks are the means around their 10% and 90% points. Its count includes its share of the bonds, so a formally empty shell has one too.", "Energies are from the Fermi level, and states are counted down to −12 eV, or −17 for Pu 6d and Cl 3p. A shell may have gaps between its marks, so its centre is a mean and needn't be a level. Weight in a distant band can pull a mark far out, and the centre too.", "In reality the 5f states of Pu are much changed by spin–orbit coupling and by correlation, which are left out, so their figures are only a rough guide.", "Densities of states are of both spins, and are converged to about 5%, except beside narrow peaks and in dips. Those at the Fermi level are averaged over about 0.1 eV, so beside a steep edge they take in its tail.", "The rest of the states lies in shells that aren't named, such as most elements' outer s, or in no orbital, as between the atoms. Most metals' empty p shells aren't projected on, so their neighbours' counts and shares take in part of that weight.", "The d shell of Pu is wide enough to take in part of the neighbours' states, so its weight in the filled states and at the Fermi level can be too high.", "The remaining notes are on the crystal's structure and ground state.", "A partly filled 5f shell has several states in r²SCAN, and a calculation can end in one that is up to 0.1 eV per atom above the lowest, with another gap and another ranking of the magnetic orders.", "r²SCAN+rVV10 can give a metal moments that are too large, or that the real one lacks, and can choose the wrong order."], "caution": "The crystal's structure or ground state is in some doubt; see the notes after the results.", "structure": {"cell": {"a": 18.232, "b": 3.912, "c": 7.468, "beta": 92.44}, "sites": [["Li", "2a", 0, 0, 0], ["Pu", "4i", 0.348, 0, 0.6878], ["Cl", "4i", 0.1008, 0, 0.5176], ["Cl", "4i", 0.1416, 0, 0.0426], ["Cl", "4i", 0.2681, 0, 0.3314], ["Cl", "4i", 0.4906, 0, 0.7804]], "relaxed_in": "r²SCAN+rVV10", "starting_structure": "a calculated one from the Alexandria database"}, "values": {"filled_shells": {"Pu 6d": {"electrons_per_atom": 2.0, "centre_eV": null, "lower_mark_eV": null, "upper_mark_eV": -2.6}, "Pu 5f": {"electrons_per_atom": 5.0, "centre_eV": -1.7, "lower_mark_eV": -3.2, "upper_mark_eV": -0.6}, "Cl 3p": {"electrons_per_atom": 5.3, "centre_eV": -3.04, "lower_mark_eV": -4.5, "upper_mark_eV": -1.7}}, "states_at_the_fermi_level_per_eV_per_atom": 0.51, "mean_states_per_eV_per_atom_in_ranges_from_the_fermi_level": {"−1.5 to 0 eV": 0.46, "−0.3 to 0 eV": 0.3, "0 to 0.3 eV": 0.3, "0 to 1.5 eV": 0.3}, "shares_at_the_fermi_level_percent": {"Pu 5f": 90, "Cl 3p": 9, "the rest": 1}, "states_at_the_fermi_level_per_eV_per_atom_of_its_element": {"Pu 6d": 0.012, "Pu 5f": 2.53, "Cl 3p": 0.063}}, "ground_state": {"method": "r²SCAN+rVV10", "program": "our DFT code", "energy_above_hull_meV_per_atom": 26, "magnetic_order": "ferromagnetic", "kind_of_order_is_decided_in_this_method": false}, "notes_on_the_results": {"notes": ["Part of Pu 6d lies far down, among the s bands, which pull its lower mark down to −15.3 eV, and can pull its centre too, which comes out at −6.44 eV, so neither is given as a value.", "Within 1.5 eV of the Fermi level the density of states, per eV and atom and averaged over about 0.1 eV, is highest (1.67) at the lower end of that range. Unaveraged, it is under 0.002, as in a gap or a very light band, from about +0.62 to +1.67 eV.", "The remaining notes are on the crystal's structure and ground state.", "The crystal's relaxation moved far from the starting structure.", "The ground state's moments on plutonium are the spins alone, without the orbital moments that spin–orbit coupling brings. The real moments on plutonium, and their order, may be quite different, or they may vanish.", "The magnetic order is undecided, since the lowest states are too close to rank with confidence.", "The ground state's Fermi level lies about 0.2 eV above a gap of about 0.6 eV, with 1 electron between them for every 11 atoms. r²SCAN puts the filled 5f levels of plutonium too high and the empty ones too low, which can close a gap, and then makes its magnetic order unreliable. Such salts are usually insulators, so the real crystal may well have a gap."]}, "run_times": {"this_property": ["Our DFT code, r²SCAN+rVV10 single point with density of states (11 atoms, 405 k-points, 2,601-point k-mesh for the density of states, spin-polarised): 6.0 min on 16 vCPUs (Intel Xeon)."]}}